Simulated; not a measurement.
{"series": "Core levels after adsorption of MoOCl4 on hydroxylated amorphous oxides", "what_changes": "the oxide", "about": "These values are gathered from the members' own records, and the series may have further members that aren't given here. A pair of members is compared in the methods that have both. The methods disagree on it if two put it in opposite orders, each by more than any stated margin, and it's otherwise too close to tell if one is within that margin. Signs are counted likewise. A percentage is null where the mean size is within the margin. Agreement between methods doesn't show that they're right.", "quantities": [{"quantity": "Mo 3d5/2 binding energy from the clean face's vacuum level, in eV", "methods_and_checks": ["Plane-wave PAW DFT in VASP 6.6.1, as the difference of total energies with and without a core hole, corrected on a surface for the hole's periodic images. Each functional takes the same structure, which r²SCAN+rVV10 in our DFT code relaxed, mostly from a learned potential's proposal. Each element's binding energies are tied to one measured line, so the functionals' agreement on their size shows little, and it's their changes between members that test them. The runs have a frozen core, and on our test molecules r²SCAN's 2p shifts of Al, Si, P and S were on average 6 to 7% larger than all-electron PySCF's, by up to 0.6 eV, and some metals' were off by as large a share or more. A small shift whose initial- and final-state parts nearly cancel can be off by a larger one. A member with unlike atoms of an element gives the sort that its note names. Unless the quantity names an element, that atom can be of another element from one member to the next, as the one that binds comes first. Outside metals each face has its own zero, its vacuum level, so a change of binding energy between faces includes that of their potentials, and spectra wouldn't show it as it stands. Members can differ in their site and coverage, and their own records have the known errors."], "members": [{"member": "amorphous Al₂O₃ with 7.2 OH per nm²", "note": "3d5/2 of Mo in MoOCl4, bonded to O and 4 Cl, and to O of the surface; its own record has a doubt; its sort is unchecked against measurements. Its energy was slow to settle, probably as electrons drifted into a level that the hole pulls down, so every functional's value may include some or all of that transfer. Its values, but for PBEsol's, are from a second start, which stops sooner, with less transfer of electrons, and where a transfer is real the first may be the better.", "PBEsol": 237.57}, {"member": "amorphous SiO₂ with 4.1 OH per nm²", "note": "3d5/2 of Mo in MoOCl4, bonded to O and 4 Cl, and to O of the surface; its own record has a doubt; its sort is unchecked against measurements. Its energy was slow to settle, probably as electrons drifted into a level that the hole pulls down, so every functional's value may include some or all of that transfer. Its values, but for PBEsol's, are from a second start, which stops sooner, with less transfer of electrons, and where a transfer is real the first may be the better.", "HSE06": 239.94, "PBEsol": 238.58}, {"member": "amorphous HfO₂ with 6.7 OH per nm²", "note": "3d5/2 of Mo in MoOCl4, bonded to O and 4 Cl, and to O of the surface; its own record has a doubt; its sort is unchecked against measurements. Its energy was slow to settle, probably as electrons drifted into a level that the hole pulls down, so every functional's value may include some or all of that transfer. Its values, but for PBEsol's, are from a second start, which stops sooner, with less transfer of electrons, and where a transfer is real the first may be the better.", "HSE06": 238.25, "PBEsol": 236.8}]}, {"quantity": "shift from free MoOCl4's Mo bonded to O and 4 Cl, in eV", "methods_and_checks": ["Plane-wave PAW DFT in VASP 6.6.1, as the difference of total energies with and without a core hole, corrected on a surface for the hole's periodic images. Each functional takes the same structure, which r²SCAN+rVV10 in our DFT code relaxed, mostly from a learned potential's proposal. Each element's binding energies are tied to one measured line, so the functionals' agreement on their size shows little, and it's their changes between members that test them. The runs have a frozen core, and on our test molecules r²SCAN's 2p shifts of Al, Si, P and S were on average 6 to 7% larger than all-electron PySCF's, by up to 0.6 eV, and some metals' were off by as large a share or more. A small shift whose initial- and final-state parts nearly cancel can be off by a larger one. A member with unlike atoms of an element gives the sort that its note names. Unless the quantity names an element, that atom can be of another element from one member to the next, as the one that binds comes first. Outside metals each face has its own zero, its vacuum level, so a change of binding energy between faces includes that of their potentials, and spectra wouldn't show it as it stands. Members can differ in their site and coverage, and their own records have the known errors."], "members": [{"member": "amorphous Al₂O₃ with 7.2 OH per nm²", "note": "3d5/2 of Mo in MoOCl4, bonded to O and 4 Cl, and to O of the surface; counted from free MoOCl4's Mo bonded to O and 4 Cl; its own record has a doubt; its sort is unchecked against measurements. Its energy was slow to settle, probably as electrons drifted into a level that the hole pulls down, so every functional's value may include some or all of that transfer. Its values, but for PBEsol's, are from a second start, which stops sooner, with less transfer of electrons, and where a transfer is real the first may be the better.", "PBEsol": -1.96}, {"member": "amorphous SiO₂ with 4.1 OH per nm²", "note": "3d5/2 of Mo in MoOCl4, bonded to O and 4 Cl, and to O of the surface; counted from free MoOCl4's Mo bonded to O and 4 Cl; its own record has a doubt; its sort is unchecked against measurements. Its energy was slow to settle, probably as electrons drifted into a level that the hole pulls down, so every functional's value may include some or all of that transfer. Its values, but for PBEsol's, are from a second start, which stops sooner, with less transfer of electrons, and where a transfer is real the first may be the better.", "HSE06": -0.85, "PBEsol": -0.95}, {"member": "amorphous HfO₂ with 6.7 OH per nm²", "note": "3d5/2 of Mo in MoOCl4, bonded to O and 4 Cl, and to O of the surface; counted from free MoOCl4's Mo bonded to O and 4 Cl; its own record has a doubt; its sort is unchecked against measurements. Its energy was slow to settle, probably as electrons drifted into a level that the hole pulls down, so every functional's value may include some or all of that transfer. Its values, but for PBEsol's, are from a second start, which stops sooner, with less transfer of electrons, and where a transfer is real the first may be the better.", "HSE06": -2.54, "PBEsol": -2.74}]}, {"quantity": "Cl 2p3/2 binding energy from the clean face's vacuum level, in eV", "methods_and_checks": ["Plane-wave PAW DFT in VASP 6.6.1, as the difference of total energies with and without a core hole, corrected on a surface for the hole's periodic images. Each functional takes the same structure, which r²SCAN+rVV10 in our DFT code relaxed, mostly from a learned potential's proposal. Each element's binding energies are tied to one measured line, so the functionals' agreement on their size shows little, and it's their changes between members that test them. The runs have a frozen core, and on our test molecules r²SCAN's 2p shifts of Al, Si, P and S were on average 6 to 7% larger than all-electron PySCF's, by up to 0.6 eV, and some metals' were off by as large a share or more. A small shift whose initial- and final-state parts nearly cancel can be off by a larger one. A member with unlike atoms of an element gives the sort that its note names. Unless the quantity names an element, that atom can be of another element from one member to the next, as the one that binds comes first. Outside metals each face has its own zero, its vacuum level, so a change of binding energy between faces includes that of their potentials, and spectra wouldn't show it as it stands. Members can differ in their site and coverage, and their own records have the known errors."], "members": [{"member": "amorphous Al₂O₃ with 7.2 OH per nm²", "note": "2p3/2 of Cl in MoOCl4, bonded to Mo; its own record has a doubt; its sort is unchecked against measurements. Its energy was slow to settle, probably as electrons drifted into a level that the hole pulls down, so every functional's value may include some or all of that transfer. Its values, but for PBEsol's, are from a second start, which stops sooner, with less transfer of electrons, and where a transfer is real the first may be the better.", "HSE06": 204.26, "PBEsol": 204.12}, {"member": "amorphous SiO₂ with 4.1 OH per nm²", "note": "2p3/2 of Cl in MoOCl4, bonded to Mo; its sort is unchecked against measurements", "r²SCAN": 204.78, "HSE06": 204.82, "PBEsol": 204.76}, {"member": "amorphous HfO₂ with 6.7 OH per nm²", "note": "2p3/2 of Cl in MoOCl4, bonded to Mo, and to Hf of the surface; its sort is unchecked against measurements", "r²SCAN": 203.25, "HSE06": 203.31, "PBEsol": 203.25}]}, {"quantity": "shift from free MoOCl4's Cl bonded to Mo, in eV", "methods_and_checks": ["Plane-wave PAW DFT in VASP 6.6.1, as the difference of total energies with and without a core hole, corrected on a surface for the hole's periodic images. Each functional takes the same structure, which r²SCAN+rVV10 in our DFT code relaxed, mostly from a learned potential's proposal. Each element's binding energies are tied to one measured line, so the functionals' agreement on their size shows little, and it's their changes between members that test them. The runs have a frozen core, and on our test molecules r²SCAN's 2p shifts of Al, Si, P and S were on average 6 to 7% larger than all-electron PySCF's, by up to 0.6 eV, and some metals' were off by as large a share or more. A small shift whose initial- and final-state parts nearly cancel can be off by a larger one. A member with unlike atoms of an element gives the sort that its note names. Unless the quantity names an element, that atom can be of another element from one member to the next, as the one that binds comes first. Outside metals each face has its own zero, its vacuum level, so a change of binding energy between faces includes that of their potentials, and spectra wouldn't show it as it stands. Members can differ in their site and coverage, and their own records have the known errors."], "members": [{"member": "amorphous Al₂O₃ with 7.2 OH per nm²", "note": "2p3/2 of Cl in MoOCl4, bonded to Mo; counted from free MoOCl4's Cl bonded to Mo; its own record has a doubt; its sort is unchecked against measurements. Its energy was slow to settle, probably as electrons drifted into a level that the hole pulls down, so every functional's value may include some or all of that transfer. Its values, but for PBEsol's, are from a second start, which stops sooner, with less transfer of electrons, and where a transfer is real the first may be the better.", "HSE06": -1.58, "PBEsol": -1.69}, {"member": "amorphous SiO₂ with 4.1 OH per nm²", "note": "2p3/2 of Cl in MoOCl4, bonded to Mo; counted from free MoOCl4's Cl bonded to Mo; its sort is unchecked against measurements", "r²SCAN": -1.01, "HSE06": -1.02, "PBEsol": -1.05}, {"member": "amorphous HfO₂ with 6.7 OH per nm²", "note": "2p3/2 of Cl in MoOCl4, bonded to Mo, and to Hf of the surface; counted from free MoOCl4's Cl bonded to Mo; its sort is unchecked against measurements", "r²SCAN": -2.54, "HSE06": -2.53, "PBEsol": -2.56}]}, {"quantity": "O 1s binding energy from the clean face's vacuum level, in eV", "methods_and_checks": ["Plane-wave PAW DFT in VASP 6.6.1, as the difference of total energies with and without a core hole, corrected on a surface for the hole's periodic images. Each functional takes the same structure, which r²SCAN+rVV10 in our DFT code relaxed, mostly from a learned potential's proposal. Each element's binding energies are tied to one measured line, so the functionals' agreement on their size shows little, and it's their changes between members that test them. The runs have a frozen core, and on our test molecules r²SCAN's 2p shifts of Al, Si, P and S were on average 6 to 7% larger than all-electron PySCF's, by up to 0.6 eV, and some metals' were off by as large a share or more. A small shift whose initial- and final-state parts nearly cancel can be off by a larger one. A member with unlike atoms of an element gives the sort that its note names. Unless the quantity names an element, that atom can be of another element from one member to the next, as the one that binds comes first. Outside metals each face has its own zero, its vacuum level, so a change of binding energy between faces includes that of their potentials, and spectra wouldn't show it as it stands. Members can differ in their site and coverage, and their own records have the known errors."], "members": [{"member": "amorphous Al₂O₃ with 7.2 OH per nm²", "note": "1s of O in MoOCl4, bonded to Mo; its own record has a doubt; its sort is unchecked against measurements. Its energy was slow to settle, probably as electrons drifted into a level that the hole pulls down, so every functional's value may include some or all of that transfer. Its values, but for PBEsol's, are from a second start, which stops sooner, with less transfer of electrons, and where a transfer is real the first may be the better.", "HSE06": 537.24, "PBEsol": 536.91}, {"member": "amorphous SiO₂ with 4.1 OH per nm²", "note": "1s of O in MoOCl4, bonded to Mo; its sort is unchecked against measurements", "r²SCAN": 537.98, "HSE06": 538.14, "PBEsol": 537.92}, {"member": "amorphous HfO₂ with 6.7 OH per nm²", "note": "1s of O in MoOCl4, bonded to Mo; its own record has a doubt; its sort is unchecked against measurements. Its energy was slow to settle, probably as electrons drifted into a level that the hole pulls down, so every functional's value may include some or all of that transfer. Its values, but for PBEsol's, are from a second start, which stops sooner, with less transfer of electrons, and where a transfer is real the first may be the better.", "r²SCAN": 536.28, "HSE06": 536.45, "PBEsol": 536.22}]}, {"quantity": "shift from free MoOCl4's O bonded to Mo, in eV", "methods_and_checks": ["Plane-wave PAW DFT in VASP 6.6.1, as the difference of total energies with and without a core hole, corrected on a surface for the hole's periodic images. Each functional takes the same structure, which r²SCAN+rVV10 in our DFT code relaxed, mostly from a learned potential's proposal. Each element's binding energies are tied to one measured line, so the functionals' agreement on their size shows little, and it's their changes between members that test them. The runs have a frozen core, and on our test molecules r²SCAN's 2p shifts of Al, Si, P and S were on average 6 to 7% larger than all-electron PySCF's, by up to 0.6 eV, and some metals' were off by as large a share or more. A small shift whose initial- and final-state parts nearly cancel can be off by a larger one. A member with unlike atoms of an element gives the sort that its note names. Unless the quantity names an element, that atom can be of another element from one member to the next, as the one that binds comes first. Outside metals each face has its own zero, its vacuum level, so a change of binding energy between faces includes that of their potentials, and spectra wouldn't show it as it stands. Members can differ in their site and coverage, and their own records have the known errors."], "members": [{"member": "amorphous Al₂O₃ with 7.2 OH per nm²", "note": "1s of O in MoOCl4, bonded to Mo; counted from free MoOCl4's O bonded to Mo; its own record has a doubt; its sort is unchecked against measurements. Its energy was slow to settle, probably as electrons drifted into a level that the hole pulls down, so every functional's value may include some or all of that transfer. Its values, but for PBEsol's, are from a second start, which stops sooner, with less transfer of electrons, and where a transfer is real the first may be the better.", "HSE06": -1.99, "PBEsol": -2.2}, {"member": "amorphous SiO₂ with 4.1 OH per nm²", "note": "1s of O in MoOCl4, bonded to Mo; counted from free MoOCl4's O bonded to Mo; its sort is unchecked against measurements", "r²SCAN": -1.14, "HSE06": -1.09, "PBEsol": -1.19}, {"member": "amorphous HfO₂ with 6.7 OH per nm²", "note": "1s of O in MoOCl4, bonded to Mo; counted from free MoOCl4's O bonded to Mo; its own record has a doubt; its sort is unchecked against measurements. Its energy was slow to settle, probably as electrons drifted into a level that the hole pulls down, so every functional's value may include some or all of that transfer. Its values, but for PBEsol's, are from a second start, which stops sooner, with less transfer of electrons, and where a transfer is real the first may be the better.", "r²SCAN": -2.84, "HSE06": -2.77, "PBEsol": -2.9}]}, {"quantity": "shift from the substrate's own line, of a surface atom that the species has changed, in eV", "methods_and_checks": ["Plane-wave PAW DFT in VASP 6.6.1, as the difference of total energies with and without a core hole, corrected on a surface for the hole's periodic images. Each functional takes the same structure, which r²SCAN+rVV10 in our DFT code relaxed, mostly from a learned potential's proposal. Each element's binding energies are tied to one measured line, so the functionals' agreement on their size shows little, and it's their changes between members that test them. The runs have a frozen core, and on our test molecules r²SCAN's 2p shifts of Al, Si, P and S were on average 6 to 7% larger than all-electron PySCF's, by up to 0.6 eV, and some metals' were off by as large a share or more. A small shift whose initial- and final-state parts nearly cancel can be off by a larger one. A member with unlike atoms of an element gives the sort that its note names. Unless the quantity names an element, that atom can be of another element from one member to the next, as the one that binds comes first. Outside metals each face has its own zero, its vacuum level, so a change of binding energy between faces includes that of their potentials, and spectra wouldn't show it as it stands. Members can differ in their site and coverage, and their own records have the known errors."], "members": [{"member": "amorphous Al₂O₃ with 7.2 OH per nm²", "note": "1s of surface O bonded to H and Al, and to Mo of the species; its sort is unchecked against measurements", "r²SCAN": 0.92, "HSE06": 1.0, "PBEsol": 0.87}, {"member": "amorphous SiO₂ with 4.1 OH per nm²", "note": "1s of surface O bonded to H and Si, and to Mo of the species; its sort is unchecked against measurements", "r²SCAN": 0.13, "HSE06": 0.19, "PBEsol": 0.11}, {"member": "amorphous HfO₂ with 6.7 OH per nm²", "note": "4f7/2 of surface Hf bonded to 6 O, and to Cl of the species; its sort is unchecked against measurements", "r²SCAN": 0.58, "HSE06": 0.62, "PBEsol": 0.52}], "agreement": {"margin": 0.1, "all methods": {"on_each_member's_sign": {"agree": 3, "disagree": 0}, "on_each_pair's_order": {"agree": 3, "disagree": 0}}, "HSE06 against r²SCAN": {"on_each_member's_sign": {"agree": 3, "disagree": 0}, "on_each_pair's_order": {"agree": 3, "disagree": 0}, "mean_difference": 0.06, "mean_absolute_difference_as_percent_of_the_mean_size": 11.0, "mean_absolute_difference_in_changes_between_members_as_percent_of_their_mean_size": 5.1}, "PBEsol against r²SCAN": {"on_each_member's_sign": {"agree": 3, "disagree": 0}, "on_each_pair's_order": {"agree": 3, "disagree": 0}, "mean_difference": -0.0433, "mean_absolute_difference_as_percent_of_the_mean_size": 8.0, "mean_absolute_difference_in_changes_between_members_as_percent_of_their_mean_size": 5.1}}}]}